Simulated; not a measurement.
{"formula": "Sc3ZrAl4", "space_group": "Pmma", "property": "plasma frequency and Fermi velocity", "method": {"name": "r²SCAN", "program": "The DFT code and BoltzTraP2 26.3.1", "known_error": "In our tests on 28 metals, its plasma frequencies missed the measured ones by 13% in the median and were mostly too high, most of all in the magnets Fe and FeSn, at 1.7 and 2.6 times the measured."}, "notes": ["BoltzTraP2 interpolated the bands from 2850 irreducible k-points. The sums over the Fermi surface are at 300 K, without spin–orbit coupling. The plasma frequency is Drude's, unscreened. All electrons are taken to have one mean free path λ, which isn't calculated. Correlations that make electrons heavier are left out.", "These are the figures of the magnetic order that is given, and can change much with that order."], "caution": "The crystal's structure or ground state is in some doubt; see the notes after the results.", "values": {"plasma_frequency_eV": 2.59, "rms_fermi_velocity_1e5_m_per_s": 2.92, "resistivity_times_mean_free_path_1e-16_ohm_m2": 22.9, "lowest_plasma_frequency_eV": 2.09, "highest_plasma_frequency_eV": 3.02, "resistivity_times_mean_free_path_along_best_axis_1e-16_ohm_m2": 16.6, "resistivity_times_mean_free_path_along_worst_axis_1e-16_ohm_m2": 37.9}, "structure": {"cell": {"a": 9.749, "b": 6.163, "c": 5.126}, "sites": [["Sc", "2a", 0, 0, 0], ["Sc", "2e", 0.25, 0, 0.3604], ["Sc", "2f", 0.25, 0.5, 0.3653], ["Zr", "2b", 0, 0.5, 0], ["Al", "4h", 0, 0.2508, 0.5], ["Al", "4k", 0.25, 0.2494, 0.8494]], "relaxed_in": "r²SCAN", "starting_structure": "a calculated one from the Alexandria database"}, "ground_state": {"method": "r²SCAN", "program": "dft", "energy_above_hull_meV_per_atom": 33, "magnetic_order": "antiferromagnetic"}, "notes_on_the_results": {"notes": ["The plasma frequency is 3.02 eV along a, 2.56 along b and 2.09 along c, with a root mean square of 2.59. On their own k-mesh, these sums have 0.58 states per eV and atom at the Fermi level.", "The resistivity times λ is 16.6 × 10⁻¹⁶ Ω m² along a, 22.5 along b and 37.9 along c, with a harmonic mean of 22.9.", "The remaining notes are on the crystal's structure and ground state.", "DFT often gives a metal weak moments that the real one lacks, so this one's may not be real."]}, "run_times": {"this_property": ["r²SCAN single point with band energies, 20 runs (32 atoms, 144 k-points, spin-polarised): from 51 s (bands at 35 k-points) to 3.3 min (bands at 407 k-points) on 16 vCPUs (AMD EPYC), summing to 40 min.", "BoltzTraP2, band interpolation and Boltzmann transport, 6 runs (32 atoms): from 3 s (32 bands, 35 irreducible k-points) to 56 s (32 bands, 2,850 irreducible k-points) on 4 vCPUs (Intel Xeon), summing to 84 s.", "Together these used 11 vCPU-hours."]}}